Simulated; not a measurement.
{"formula": "MnAl2I6Br2", "space_group": "C2/m", "property": "effective masses", "method": {"name": "r²SCAN+U+rVV10 without spin–orbit coupling or phonons, as the bare bands' conductivity masses, averaged over each edge's carriers at 300 K", "program": "The DFT code and BoltzTraP2 26.3.1"}, "notes": ["A carrier's mass is the harmonic mean over directions.", "The distance to the next band is the least at one k-point, among the states within 0.1 eV of the edge.", "Spin–orbit coupling on its heavy atoms can change the masses markedly.", "The moments are held in their order, which a real crystal may have lost at 300 K. Another order, even of nearly the same energy, can halve or double a heavy mass.", "These masses can depend strongly on the U, and with the same U two codes differed by a quarter in one of our tests. Real carriers in such a crystal may hop as small polarons, which are left out.", "The remaining notes are on the crystal's structure and ground state.", "In our tests on five chlorides and bromides, the gap in r²SCAN with a U was up to 1.5 eV too narrow.", "r²SCAN+U+rVV10 can choose the wrong magnetic order, or give one to a crystal that really has none."], "caution": "Some of these results are doubtful; see the notes after them.", "values": {"electron_mass_mₑ": 3.3, "electron_masses_by_direction_mₑ": {"along [101]": 2.5, "at 22° from c": 3.6, "along b": 4.3}, "electron_density_of_states_mass_mₑ": 2.1, "effective_density_of_conduction_states_at_300_K_per_cm3": 7.7e+19, "distance_to_the_next_conduction_band_of_its_spin_eV": 0.07, "hole_mass_mₑ": 1.8, "hole_masses_by_direction_mₑ": {"at 9° from [10−1]": 1.1, "along b": 2.0, "at 28° from [101]": 4.0}, "hole_density_of_states_mass_mₑ": 1.7, "effective_density_of_valence_states_at_300_K_per_cm3": 5.8e+19, "distance_to_the_next_valence_band_of_its_spin_eV": 0.09}, "structure": {"cell": {"a": 13.042, "b": 9.85, "c": 6.494, "beta": 95.32}, "sites": [["Mn", "2a", 0, 0, 0], ["Al", "4i", 0.1964, 0, 0.6319], ["I", "4i", 0.3844, 0, 0.7459], ["I", "8j", 0.1018, 0.2043, 0.7707], ["Br", "4i", 0.1789, 0, 0.2705]], "relaxed_in": "r²SCAN+U+rVV10 (U = 1.7 eV on Mn)", "starting_structure": "a calculated one from the Open Quantum Materials Database"}, "ground_state": {"method": "r²SCAN+U+rVV10", "program": "dft", "energy_above_hull_meV_per_atom": 4, "magnetic_order": "antiferromagnetic", "kind_of_order_is_decided_in_this_method": false}, "notes_on_the_results": {"notes": ["The magnetic cell is twice as large as the crystal's primitive cell. That folds the bands, so the next band can be the same one, brought from another wavevector.", "The remaining notes are on the crystal's structure and ground state.", "The magnetic order is undecided, since the lowest states are too close to rank with confidence.", "The gap depends on the order: in r²SCAN+U+rVV10 and on the same k-points, another state, with a net moment of 5.0 μB per formula unit, has a gap that is 0.11 eV narrower."], "on_the_method": {"known_error": "We have no test on magnets or on bands as narrow as its electrons', whose masses depend strongly on the functional and the U, and whose real carriers often hop as small polarons."}}, "run_times": {"this_property": ["r²SCAN+U+rVV10 single point with band energies, 5 runs (22 atoms, 45 k-points, spin-polarised): from 62 s (bands at 32 k-points) to 6.4 min (bands at 320 k-points) on 16 vCPUs (Intel Xeon), summing to 21 min.", "BoltzTraP2, band interpolation and Boltzmann transport (22 atoms, 22 bands, 410 irreducible k-points): 7 s on 4 vCPUs (AMD EPYC).", "Together these used 5.5 vCPU-hours."]}}